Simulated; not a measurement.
{"formula": "YAg2Zn5", "space_group": "Immm", "property": "electric field gradients and quadrupole couplings", "method": {"name": "r²SCAN", "program": "dft", "known_error": "In our tests on 74 crystals, 83 quadrupole couplings of various elements lay typically 10% from the measured ones, and within 25% four times in five, though small ones can be far off."}, "notes": ["The gradients are for atoms at rest. Vzz is the tensor's principal value of largest size. A coupling is the size of eQVzz/h, for the isotope's tabulated quadrupole moment Q (Stone, IAEA, INDC(NDS)-0833, 2021). A site's number counts its element's sites in the structure's order."], "caution": "Some of these results are doubtful; see the notes after them.", "values": {"sites": {"Y": {"Vzz_1e21_V_per_m2": -5.12, "asymmetry": 0.69}, "Ag": {"Vzz_1e21_V_per_m2": -6.97, "asymmetry": 0.54}, "Zn1": {"Vzz_1e21_V_per_m2": -3.63, "asymmetry": 0.49, "Vzz_axis": "along c (towards a neighbouring Ag)", "isotope": "67Zn", "quadrupole_coupling_size_MHz": 10.7, "highest_NQR_line_MHz": 3.08}, "Zn2": {"Vzz_1e21_V_per_m2": -3.23, "asymmetry": 0.64, "Vzz_axis": "towards a neighbouring Zn", "isotope": "67Zn", "quadrupole_coupling_size_MHz": 9.54, "highest_NQR_line_MHz": 2.68}}}, "structure": {"cell": {"a": 3.689, "b": 7.276, "c": 10.507}, "sites": [["Y", "2a", 0, 0, 0], ["Ag", "4j", 0.5, 0, 0.2464], ["Zn", "2d", 0.5, 0, 0.5], ["Zn", "8l", 0, 0.1933, 0.3748]], "relaxed_in": "r²SCAN", "starting_structure": "a calculated one from the Alexandria database"}, "ground_state": {"method": "r²SCAN", "program": "dft", "energy_above_hull_meV_per_atom": 102, "magnetic_order": "none"}, "notes_on_the_results": {"notes": ["At Y and Ag, a coarser mesh of k-points may change the gradient by up to a quarter, or by 0.04 × 10²¹ V/m² where it is small."]}, "run_times": {"this_property": ["r²SCAN single point with electric field gradients, 2 runs (8 atoms): 11 s (1,296 k-points) and 16 s (3,024 k-points) on 16 vCPUs (AMD EPYC)."]}}